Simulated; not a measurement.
{"formula": "SrPtGeO5", "space_group": "C2/c", "property": "band gap under pressure", "method": {"name": "r²SCAN, from cells of slightly less and more volume with the shape and atoms relaxed, at 0 K", "program": "dft", "known_error": "In our tests of r²SCAN on nine mostly stiff crystals without moments, the gap's dE/d ln V was on average 1.0 eV from the measured one and its dE/dP 7 meV per GPa, though a soft crystal's error per GPa can be many times that."}, "notes": ["The slopes leave out spin–orbit coupling, which can change them."], "caution": "Some of these results are doubtful; see the notes after them.", "values": {"gap_slope_with_pressure_meV_per_GPa": 11.1, "gap_slope_with_log_volume_eV": -1.28, "least_direct_gap_slope_with_log_volume_eV": -1.64, "hydrostatic_bulk_modulus_GPa": 115}, "structure": {"cell": {"a": 6.787, "b": 9.234, "c": 7.28, "beta": 115.48}, "sites": [["Sr", "4e", 0, 0.3403, 0.25], ["Pt", "4a", 0, 0, 0], ["Ge", "4e", 0, 0.6944, 0.25], ["O", "4e", 0, 0.085, 0.25], ["O", "8f", 0.1033, 0.2029, 0.6077], ["O", "8f", 0.1911, 0.4263, 0.9293]], "relaxed_in": "r²SCAN", "starting_structure": "a calculated one from the Alexandria database"}, "ground_state": {"method": "r²SCAN", "program": "dft", "energy_above_hull_meV_per_atom": 34, "band_gap_eV": 0.51, "band_gap_with_spin_orbit_eV": 0.61, "magnetic_order": "none"}, "notes_on_the_results": {"notes": ["With 2% less and more volume (steps of 0.02 in ln V), and the shape and atoms relaxed, the pressure changes by +2.38 and −2.21 GPa, which is a bulk modulus of 115 GPa. Each 1% of volume changes a by 0.50%, b by 0.15% and c by 0.46%, and the angles too.", "The r²SCAN gap changes by +26 meV when squeezed and by −25 meV when stretched, so dE/d ln V is −1.28 eV and dE/dP is 11.1 meV per GPa.", "The least direct gap changes by +33 meV when squeezed and by −32 meV when stretched, so its dE/d ln V is −1.64 eV and its dE/dP is 14.3 meV per GPa.", "Its elastic constants didn't settle whether the structure is mechanically stable, and these results are for it with its symmetry kept.", "The remaining notes are on the crystal's structure and ground state.", "In our tests on compounds of Rh, Ir, Pd, Pt or Au with oxygen or a halogen, so narrow a gap in r²SCAN was typically 45 to 65% narrower than HSE06's, which may itself be too wide."]}, "run_times": {"this_property": ["r²SCAN relaxation in a fixed cell, 7 runs (16 atoms, 175 k-points): from 10 s (2 steps) to 30 s (4 steps) on 16 vCPUs (AMD EPYC), summing to 2.0 min.", "r²SCAN single point with band energies, 3 runs (16 atoms, bands at 60 k-points): from 9 s to 11 s (both of those: 120 k-points) on 16 vCPUs (AMD EPYC), summing to 30 s.", "Together these used 40 vCPU-minutes."]}}